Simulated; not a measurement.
{"formula": "HoPSe2S2", "space_group": "P-1", "property": "band gap", "method": {"name": "HSE06, without phonons or spin–orbit coupling", "program": "our DFT code", "known_error": "In our tests on six semiconductors with 4f electrons in the core, HSE06's gap was narrower than the measured one, mostly an edge of absorption, by 0.35 eV on average and by up to 0.6."}, "notes": ["HSE06's band edges were sought on its k-mesh, at points where the ground state's bands lie at or near their edges, and where its own levels pointed to a narrower gap. So a place that symmetry doesn't fix is usually taken from those bands, and is only rough.", "Real 4f levels can lie within the gap, and absorb light below it.", "Coordinates of k are in the reciprocal axes of the conventional cell.", "The remaining notes are on the crystal's structure and ground state.", "Ho is calculated as trivalent, with its 4f electrons held in the core, so their moment and levels are left out. Its PAW file is pslibrary's, regenerated with an added f projector that was set by agreement with VASP."], "values": {"band_gap_eV": 2.59, "gap_type": "indirect", "valence_top_at": "zone-boundary point k = (0.5, 0, 0)", "conduction_bottom_at": "near k = (0.1, 0, 0.33)", "least_direct_gap_eV": 2.71, "least_direct_gap_at": "Γ"}, "structure": {"cell": {"a": 6.476, "b": 6.717, "c": 6.843, "alpha": 85.88, "beta": 87.26, "gamma": 84.72}, "sites": [["Ho", "2i", 0.2055, 0.2057, 0.0651], ["P", "2i", 0.3046, 0.763, 0.7964], ["Se", "2i", 0.1071, 0.5205, 0.7469], ["Se", "2i", 0.3794, 0.7656, 0.1107], ["S", "2i", 0.0998, 0.0132, 0.7421], ["S", "2i", 0.4364, 0.2472, 0.3761]], "relaxed_in": "r²SCAN+rVV10", "starting_structure": "a calculated one from the Open Quantum Materials Database"}, "ground_state": {"method": "r²SCAN+rVV10", "program": "our DFT code", "energy_above_hull_meV_per_atom": 0, "band_gap_eV": 1.98, "magnetic_order_without_4f_moments": "none"}, "run_times": {"this_property": ["Our DFT code, HSE06 single point with band energies (12 atoms, 36 k-points, bands at 7 k-points): 3.4 min on 16 vCPUs (Intel Xeon)."]}}